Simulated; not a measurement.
{"material": "amorphous Sn₀.₆Al₀.₄O₁.₈ on 4H-SiC", "family": "amorphous insulators on GaN and silicon carbide", "design": {"channel": "4H-SiC", "host": "Sn", "guest": "Al", "share": 0.4, "nitrogen": 0}, "what": "one periodic stack of amorphous Sn₀.₆Al₀.₄O₁.₈ and 4H-SiC(0001), with two interfaces", "formula": "Al16Sn24C120H24O84Si120", "method": "Quenched from the melt with the learned potential PET-MAD, and partly relaxed in r²SCAN with the channel's inner planes held. The barriers use this stack's line-up, HSE06 edges for the channel, and dielectric-dependent PBE0 edges for the vibrating glass. The channel is two mirrored halves, whose backs are capped with hydrogen and face each other across a gap.", "check_against_measurements": {"summary": "Barriers for holes were compared with 18 photoemission values from three groups, mostly of simple oxides on GaN. A change of insulator within one group's values was 0.63 eV off, against 1.03 eV for predicting no change, but among the metal oxides alone it was hardly better than predicting no change. Barriers for electrons failed the same check (1.6 eV off, no better than no change), and oxynitrides, the interface's own dipole and the other properties are unchecked.", "properties": {"barrier for holes": {"bar": "missed, with an error in a change of 0.63 eV, where 0.5 was allowed and predicting no change gives 1.03", "least_change_taken_as_resolved": "0.65 eV"}}, "failed": {"barrier for electrons": "an error in a change of 1.63 eV, against a bar of 0.50 and 1.60 for predicting no change"}}, "known_limit": "Against 12 measured cases on GaN and SiC, ten of this method's conduction edges were within about 0.8 eV, as often high as low. MgO's was about 3 eV too low, and that of an oxide of Al and Ti 1.5 eV too high. So a change in the barrier for electrons between insulators was no better than predicting none.", "caveats": ["By our own rule, a cell is partly crystallised if its cations' strongest Bragg peak is over half a perfect crystal's. Glassy ones have 0.15 to 0.4 of it, and some lie between.", "The hybrid's gaps of these glasses can miss those of real films by about 2 eV either way. Silica's is 9.9 eV against a measured 8.9 (Afanas'ev and Stesmans, 2000), and MgO's barriers on GaN are 2.3 eV for holes and 0.1 for electrons, against a measured 1.2 and 2.8 (Supardan and colleagues, 2019)."], "quench_ps": 13.8, "partly_crystallised": false, "strongest_bragg_peak_of_the_cations": 0.231, "barriers_ev": {"electrons": -1.807, "holes": 2.631}, "r2scan_gap_at_one_k_point_ev": 1.018, "largest_force_left_ev_angstrom": 0.117, "structure_from_learned_potential": {"lattice_angstrom": [[9.228, 5.328, 0.0], [-9.228, 5.328, 0.0], [0.0, 0.0, 46.474]], "sites_fractional": [["Si", 0.9962, 0.5015, 0.589], ["Si", 0.1672, 0.8349, 0.5907], ["Si", 0.9977, 0.9985, 0.5916], ["Si", 0.1651, 0.3351, 0.5885], ["Si", 0.3291, 0.6682, 0.5902], ["Si", 0.3337, 0.173, 0.5903], ["Si", 0.4997, 0.504, 0.5895], ["Si", 0.6712, 0.8379, 0.5914], ["Si", 0.5007, 0.0043, 0.589], ["Si", 0.6597, 0.3321, 0.5906], ["Si", 0.8315, 0.6668, 0.5907], ["Si", 0.8345, 0.1691, 0.5891], ["C", 0.165, 0.6687, 0.5757], ["C", 0.3335, 0.004, 0.5768], ["C", 0.1637, 0.1664, 0.577], ["C", 0.3317, 0.503, 0.5759], ["C", 0.5007, 0.8348, 0.5777], ["C", 0.4977, 0.3368, 0.5754], ["C", 0.6669, 0.6709, 0.5768], ["C", 0.8342, 0.0012, 0.5762], ["C", 0.6667, 0.1684, 0.5759], ["C", 0.8286, 0.4995, 0.5767], ["C", 0.9999, 0.8339, 0.577], ["C", 0.9997, 0.3356, 0.5756], ["Si", 0.1663, 0.6671, 0.5356], ["Si", 0.3333, 0.0009, 0.5359], ["Si", 0.1659, 0.1661, 0.536], ["Si", 0.333, 0.5006, 0.5355], ["Si", 0.5004, 0.8334, 0.5361], ["Si", 0.4996, 0.3339, 0.5356], ["Si", 0.6669, 0.6678, 0.536], ["Si", 0.8335, 0.9997, 0.5359], ["Si", 0.6665, 0.167, 0.5356], ["Si", 0.8321, 0.4999, 0.536], ["Si", 0.9999, 0.8333, 0.5362], ["Si", 1.0, 0.3336, 0.5353], ["C", 0.1667, 0.5, 0.5221], ["C", 0.3333, 0.8333, 0.5221], ["C", 0.1667, 1.0, 0.5221], ["C", 0.3333, 0.3333, 0.5221], ["C", 0.5, 0.6667, 0.5221], ["C", 0.5, 0.1667, 0.5221], ["C", 0.6667, 0.5, 0.5221], ["C", 0.8333, 0.8333, 0.5221], ["C", 0.6667, 1.0, 0.5221], ["C", 0.8333, 0.3333, 0.5221], ["C", 0.0, 0.6667, 0.5221], ["C", 0.0, 0.1667, 0.5221], ["Si", 0.1667, 0.5, 0.4813], ["Si", 0.3333, 0.8333, 0.4813], ["Si", 0.1667, 1.0, 0.4813], ["Si", 0.3333, 0.3333, 0.4813], ["Si", 0.5, 0.6667, 0.4813], ["Si", 0.5, 0.1667, 0.4813], ["Si", 0.6667, 0.5, 0.4813], ["Si", 0.8333, 0.8333, 0.4813], ["Si", 0.6667, 1.0, 0.4813], ["Si", 0.8333, 0.3333, 0.4813], ["Si", 0.0, 0.6667, 0.4813], ["Si", 0.0, 0.1667, 0.4813], ["C", 0.1667, 0.6667, 0.4677], ["C", 0.3333, 0.0, 0.4677], ["C", 0.1667, 0.1667, 0.4677], ["C", 0.3333, 0.5, 0.4677], ["C", 0.5, 0.8333, 0.4677], ["C", 0.5, 0.3333, 0.4677], ["C", 0.6667, 0.6667, 0.4677], ["C", 0.8333, 0.0, 0.4677], ["C", 0.6667, 0.1667, 0.4677], ["C", 0.8333, 0.5, 0.4677], ["C", 0.0, 0.8333, 0.4677], ["C", 0.0, 0.3333, 0.4677], ["Si", 0.1667, 0.6667, 0.4271], ["Si", 0.3333, 0.0, 0.4271], ["Si", 0.1667, 0.1667, 0.4271], ["Si", 0.3333, 0.5, 0.4271], ["Si", 0.5, 0.8333, 0.4271], ["Si", 0.5, 0.3333, 0.4271], ["Si", 0.6667, 0.6667, 0.4271], ["Si", 0.8333, 0.0, 0.4271], ["Si", 0.6667, 0.1667, 0.4271], ["Si", 0.8333, 0.5, 0.4271], ["Si", 0.0, 0.8333, 0.4271], ["Si", 0.0, 0.3333, 0.4271], ["C", 1.0, 0.5, 0.4137], ["C", 0.1667, 0.8333, 0.4137], ["C", 0.0, 0.0, 0.4137], ["C", 0.1667, 0.3333, 0.4137], ["C", 0.3333, 0.6667, 0.4137], ["C", 0.3333, 0.1667, 0.4137], ["C", 0.5, 0.5, 0.4137], ["C", 0.6667, 0.8333, 0.4137], ["C", 0.5, 1.0, 0.4137], ["C", 0.6667, 0.3333, 0.4137], ["C", 0.8333, 0.6667, 0.4137], ["C", 0.8333, 0.1667, 0.4137], ["Si", 1.0, 0.5, 0.373], ["Si", 0.1667, 0.8333, 0.373], ["Si", 0.0, 0.0, 0.373], ["Si", 0.1667, 0.3333, 0.373], ["Si", 0.3333, 0.6667, 0.373], ["Si", 0.3333, 0.1667, 0.373], ["Si", 0.5, 0.5, 0.373], ["Si", 0.6667, 0.8333, 0.373], ["Si", 0.5, 1.0, 0.373], ["Si", 0.6667, 0.3333, 0.373], ["Si", 0.8333, 0.6667, 0.373], ["Si", 0.8333, 0.1667, 0.373], ["C", 0.1667, 0.6667, 0.3594], ["C", 0.3333, 0.0, 0.3594], ["C", 0.1667, 0.1667, 0.3594], ["C", 0.3333, 0.5, 0.3594], ["C", 0.5, 0.8333, 0.3594], ["C", 0.5, 0.3333, 0.3594], ["C", 0.6667, 0.6667, 0.3594], ["C", 0.8333, 0.0, 0.3594], ["C", 0.6667, 0.1667, 0.3594], ["C", 0.8333, 0.5, 0.3594], ["C", 0.0, 0.8333, 0.3594], ["C", 0.0, 0.3333, 0.3594], ["H", 0.1667, 0.6667, 0.3364], ["H", 0.3333, 0.0, 0.3364], ["H", 0.1667, 0.1667, 0.3364], ["H", 0.3333, 0.5, 0.3364], ["H", 0.5, 0.8333, 0.3364], ["H", 0.5, 0.3333, 0.3364], ["H", 0.6667, 0.6667, 0.3364], ["H", 0.8333, 0.0, 0.3364], ["H", 0.6667, 0.1667, 0.3364], ["H", 0.8333, 0.5, 0.3364], ["H", 0.0, 0.8333, 0.3364], ["H", 0.0, 0.3333, 0.3364], ["Si", 0.0051, 0.5078, 0.9972], ["Si", 0.1664, 0.8374, 0.9997], ["Si", 0.0015, 0.0045, 0.0004], ["Si", 0.1723, 0.3381, 0.999], ["Si", 0.3336, 0.6684, 0.9991], ["Si", 0.3344, 0.1694, 0.9999], ["Si", 0.5067, 0.5069, 0.0006], ["Si", 0.6687, 0.84, 0.0005], ["Si", 0.4995, 0.0028, 0.0007], ["Si", 0.6687, 0.3341, 0.9989], ["Si", 0.8342, 0.6719, 0.9992], ["Si", 0.8314, 0.17, 0.0006], ["C", 0.1692, 0.6712, 0.0129], ["C", 0.3321, 0.0019, 0.0139], ["C", 0.1677, 0.1702, 0.0136], ["C", 0.3376, 0.5043, 0.0134], ["C", 0.4997, 0.8344, 0.0134], ["C", 0.5029, 0.3376, 0.013], ["C", 0.6702, 0.6728, 0.0139], ["C", 0.8351, 0.0048, 0.0139], ["C", 0.6669, 0.1695, 0.0148], ["C", 0.8358, 0.5044, 0.0118], ["C", 0.0002, 0.8364, 0.0136], ["C", 0.0028, 0.3385, 0.0119], ["Si", 0.167, 0.6673, 0.0536], ["Si", 0.3328, 0.0001, 0.0541], ["Si", 0.1667, 0.1673, 0.0539], ["Si", 0.334, 0.5007, 0.0539], ["Si", 0.4996, 0.8331, 0.0539], ["Si", 0.5006, 0.3339, 0.0538], ["Si", 0.6674, 0.6676, 0.0543], ["Si", 0.8336, 0.0009, 0.0543], ["Si", 0.6667, 0.1674, 0.0544], ["Si", 0.834, 0.5007, 0.0531], ["Si", 0.0, 0.8336, 0.054], ["Si", 0.0006, 0.3347, 0.0532], ["C", 0.1667, 0.5, 0.0676], ["C", 0.3333, 0.8333, 0.0676], ["C", 0.1667, 1.0, 0.0676], ["C", 0.3333, 0.3333, 0.0676], ["C", 0.5, 0.6667, 0.0676], ["C", 0.5, 0.1667, 0.0676], ["C", 0.6667, 0.5, 0.0676], ["C", 0.8333, 0.8333, 0.0676], ["C", 0.6667, 1.0, 0.0676], ["C", 0.8333, 0.3333, 0.0676], ["C", 0.0, 0.6667, 0.0676], ["C", 0.0, 0.1667, 0.0676], ["Si", 0.1667, 0.5, 0.1084], ["Si", 0.3333, 0.8333, 0.1084], ["Si", 0.1667, 1.0, 0.1084], ["Si", 0.3333, 0.3333, 0.1084], ["Si", 0.5, 0.6667, 0.1084], ["Si", 0.5, 0.1667, 0.1084], ["Si", 0.6667, 0.5, 0.1084], ["Si", 0.8333, 0.8333, 0.1084], ["Si", 0.6667, 1.0, 0.1084], ["Si", 0.8333, 0.3333, 0.1084], ["Si", 0.0, 0.6667, 0.1084], ["Si", 0.0, 0.1667, 0.1084], ["C", 0.1667, 0.6667, 0.1219], ["C", 0.3333, 0.0, 0.1219], ["C", 0.1667, 0.1667, 0.1219], ["C", 0.3333, 0.5, 0.1219], ["C", 0.5, 0.8333, 0.1219], ["C", 0.5, 0.3333, 0.1219], ["C", 0.6667, 0.6667, 0.1219], ["C", 0.8333, 0.0, 0.1219], ["C", 0.6667, 0.1667, 0.1219], ["C", 0.8333, 0.5, 0.1219], ["C", 0.0, 0.8333, 0.1219], ["C", 0.0, 0.3333, 0.1219], ["Si", 0.1667, 0.6667, 0.1625], ["Si", 0.3333, 0.0, 0.1625], ["Si", 0.1667, 0.1667, 0.1625], ["Si", 0.3333, 0.5, 0.1625], ["Si", 0.5, 0.8333, 0.1625], ["Si", 0.5, 0.3333, 0.1625], ["Si", 0.6667, 0.6667, 0.1625], ["Si", 0.8333, 0.0, 0.1625], ["Si", 0.6667, 0.1667, 0.1625], ["Si", 0.8333, 0.5, 0.1625], ["Si", 0.0, 0.8333, 0.1625], ["Si", 0.0, 0.3333, 0.1625], ["C", 1.0, 0.5, 0.176], ["C", 0.1667, 0.8333, 0.176], ["C", 0.0, 0.0, 0.176], ["C", 0.1667, 0.3333, 0.176], ["C", 0.3333, 0.6667, 0.176], ["C", 0.3333, 0.1667, 0.176], ["C", 0.5, 0.5, 0.176], ["C", 0.6667, 0.8333, 0.176], ["C", 0.5, 1.0, 0.176], ["C", 0.6667, 0.3333, 0.176], ["C", 0.8333, 0.6667, 0.176], ["C", 0.8333, 0.1667, 0.176], ["Si", 1.0, 0.5, 0.2167], ["Si", 0.1667, 0.8333, 0.2167], ["Si", 0.0, 0.0, 0.2167], ["Si", 0.1667, 0.3333, 0.2167], ["Si", 0.3333, 0.6667, 0.2167], ["Si", 0.3333, 0.1667, 0.2167], ["Si", 0.5, 0.5, 0.2167], ["Si", 0.6667, 0.8333, 0.2167], ["Si", 0.5, 1.0, 0.2167], ["Si", 0.6667, 0.3333, 0.2167], ["Si", 0.8333, 0.6667, 0.2167], ["Si", 0.8333, 0.1667, 0.2167], ["C", 0.1667, 0.6667, 0.2303], ["C", 0.3333, 0.0, 0.2303], ["C", 0.1667, 0.1667, 0.2303], ["C", 0.3333, 0.5, 0.2303], ["C", 0.5, 0.8333, 0.2303], ["C", 0.5, 0.3333, 0.2303], ["C", 0.6667, 0.6667, 0.2303], ["C", 0.8333, 0.0, 0.2303], ["C", 0.6667, 0.1667, 0.2303], ["C", 0.8333, 0.5, 0.2303], ["C", 0.0, 0.8333, 0.2303], ["C", 0.0, 0.3333, 0.2303], ["H", 0.1667, 0.6667, 0.2533], ["H", 0.3333, 0.0, 0.2533], ["H", 0.1667, 0.1667, 0.2533], ["H", 0.3333, 0.5, 0.2533], ["H", 0.5, 0.8333, 0.2533], ["H", 0.5, 0.3333, 0.2533], ["H", 0.6667, 0.6667, 0.2533], ["H", 0.8333, 0.0, 0.2533], ["H", 0.6667, 0.1667, 0.2533], ["H", 0.8333, 0.5, 0.2533], ["H", 0.0, 0.8333, 0.2533], ["H", 0.0, 0.3333, 0.2533], ["O", 0.8224, 0.2793, 0.7304], ["O", 0.514, 0.874, 0.6722], ["O", 0.1979, 0.5363, 0.8029], ["Al", 0.1486, 0.4922, 0.875], ["O", 0.9936, 0.4584, 0.8486], ["Sn", 0.2021, 0.5466, 0.7097], ["O", 0.5542, 0.8769, 0.8734], ["O", 0.6323, 0.3125, 0.6243], ["O", 0.176, 0.838, 0.6255], ["O", 0.4896, 0.3973, 0.7262], ["Al", 0.5239, 0.2022, 0.653], ["O", 0.3139, 0.9748, 0.8665], ["O", 0.3308, 0.3135, 0.9143], ["O", 0.0171, 0.7557, 0.8616], ["O", 0.1969, 0.669, 0.6761], ["Al", 0.8308, 0.2442, 0.6932], ["O", 0.1508, 0.11, 0.7015], ["O", 0.1705, 0.3433, 0.6245], ["O", 0.3235, 0.654, 0.9634], ["O", 0.7711, 0.484, 0.8879], ["O", 0.695, 0.3659, 0.7666], ["O", 0.4814, 0.6839, 0.7785], ["O", 0.433, 0.6746, 0.7193], ["Al", 0.0253, 0.8104, 0.7844], ["O", 0.8079, 0.1572, 0.9656], ["O", 0.2643, 0.5445, 0.9091], ["O", 0.8404, 0.171, 0.6239], ["Sn", 0.6623, 0.9948, 0.8344], ["Sn", 0.1322, 0.4899, 0.6487], ["Sn", 0.7797, 0.3538, 0.8606], ["Sn", 0.455, 0.5326, 0.7482], ["Sn", 0.6852, 0.0312, 0.6493], ["O", 0.3379, 0.1884, 0.6254], ["Sn", 0.8666, 0.823, 0.6526], ["O", 0.9337, 0.6164, 0.776], ["Al", 0.6776, 0.7042, 0.9429], ["O", 0.9517, 0.3661, 0.7799], ["O", 0.676, 0.8443, 0.965], ["Sn", 0.0027, 0.5422, 0.8093], ["Sn", 0.9815, 0.0272, 0.8245], ["O", 0.5325, 0.6559, 0.9172], ["O", 0.8345, 0.846, 0.9227], ["O", 0.0997, 0.0415, 0.8603], ["O", 0.5283, 0.1741, 0.7228], ["O", 0.143, 0.763, 0.8075], ["Sn", 0.3027, 0.9596, 0.8232], ["Sn", 0.6157, 0.8577, 0.7072], ["Al", 0.901, 0.4719, 0.749], ["Al", 0.0846, 0.0709, 0.7371], ["O", 0.1342, 0.2104, 0.8057], ["Sn", 0.353, 0.4828, 0.9388], ["O", 0.5012, 0.0075, 0.9665], ["O", 0.8251, 0.6662, 0.6255], ["O", 0.4451, 0.8924, 0.8184], ["Al", 0.2896, 0.1967, 0.789], ["O", 0.0071, 0.3842, 0.6837], ["O", 0.7257, 0.7664, 0.6897], ["Al", 0.6274, 0.2732, 0.7984], ["O", 0.6853, 0.9413, 0.7465], ["O", 0.6681, 0.318, 0.9644], ["O", 0.7569, 0.4108, 0.8215], ["Al", 0.949, 0.6295, 0.8888], ["O", 0.1561, 0.3408, 0.8643], ["O", 0.829, 0.6914, 0.9635], ["Al", 0.4283, 0.71, 0.8928], ["O", 0.6716, 0.134, 0.7977], ["O", 0.3136, 0.6687, 0.6256], ["O", 0.9906, 0.4972, 0.6237], ["Al", 0.6286, 0.1567, 0.9467], ["Sn", 0.7057, 0.8059, 0.7829], ["Sn", 0.8035, 0.1457, 0.7638], ["O", 0.6881, 0.6792, 0.7486], ["O", 0.9926, 0.991, 0.6269], ["Sn", 0.348, 0.36, 0.6489], ["O", 0.7917, 0.0542, 0.6883], ["Sn", 0.353, 0.1647, 0.7083], ["O", 0.3202, 0.6347, 0.8589], ["O", 0.886, 0.8227, 0.8043], ["O", 0.1453, 0.8319, 0.9643], ["Sn", 0.4947, 0.0076, 0.8924], ["O", 0.8196, 0.0157, 0.7951], ["O", 0.3508, 0.8126, 0.9113], ["O", 0.0374, 0.7619, 0.9163], ["O", 0.0177, 0.5251, 0.9623], ["O", 0.161, 0.9974, 0.8013], ["O", 0.6282, 0.1471, 0.8589], ["O", 0.2802, 0.4673, 0.6739], ["O", 0.4954, 0.5119, 0.6242], ["Sn", 0.8524, 0.7201, 0.718], ["O", 0.4931, 0.1548, 0.9186], ["Sn", 0.1441, 0.3581, 0.7774], ["O", 0.5032, 0.0061, 0.6252], ["Al", 0.9912, 0.8477, 0.9441], ["O", 0.7996, 0.5124, 0.7207], ["O", 0.0811, 0.5766, 0.7364], ["Sn", 0.8286, 0.0263, 0.9359], ["O", 0.3325, 0.1698, 0.9657], ["O", 0.0519, 0.5491, 0.8989], ["O", 0.4644, 0.3085, 0.674], ["O", 0.6916, 0.8565, 0.6277], ["O", 0.9915, 0.8755, 0.7475], ["Al", 0.1297, 0.9123, 0.8811], ["Sn", 0.3951, 0.6799, 0.8183], ["O", 0.6169, 0.7845, 0.8244], ["Sn", 0.3226, 0.8506, 0.6539], ["O", 0.3613, 0.3923, 0.7832], ["Al", 0.3399, 0.1644, 0.9294], ["O", 0.9939, 0.996, 0.965], ["O", 0.9774, 0.7926, 0.6833], ["O", 0.0029, 0.1685, 0.7519], ["O", 0.859, 0.0725, 0.8501], ["O", 0.2575, 0.1378, 0.7526], ["O", 0.6773, 0.0718, 0.9186], ["O", 0.3742, 0.0404, 0.6716], ["O", 0.2373, 0.428, 0.7386], ["O", 0.5285, 0.5336, 0.9648], ["Al", 0.6281, 0.357, 0.7322], ["O", 0.4345, 0.1789, 0.8068], ["Sn", 0.1687, 0.6691, 0.9349], ["Sn", 0.1359, 0.1951, 0.8908], ["O", 0.1745, 0.0348, 0.9121], ["O", 0.1918, 0.347, 0.9644], ["O", 0.6812, 0.2033, 0.6698], ["O", 0.9842, 0.1836, 0.915]]}, "structure_after_r2scan": {"lattice_angstrom": [[9.228, 5.328, 0.0], [-9.228, 5.328, 0.0], [0.0, 0.0, 46.474]], "sites_fractional": [["Si", 0.9957, 0.4972, 0.5891], ["Si", 0.1655, 0.8299, 0.5906], ["Si", 0.9962, 0.9936, 0.5916], ["Si", 0.1646, 0.3302, 0.5881], ["Si", 0.3279, 0.6633, 0.5897], ["Si", 0.3327, 0.1671, 0.5895], ["Si", 0.4989, 0.4994, 0.5894], ["Si", 0.6694, 0.8326, 0.5907], ["Si", 0.4993, 0.9999, 0.5886], ["Si", 0.6592, 0.3275, 0.5907], ["Si", 0.8304, 0.662, 0.5903], ["Si", 0.8336, 0.1648, 0.5891], ["C", 0.1639, 0.6646, 0.5758], ["C", 0.3321, 0.999, 0.5767], ["C", 0.1628, 0.1618, 0.577], ["C", 0.3313, 0.499, 0.576], ["C", 0.4991, 0.8308, 0.5776], ["C", 0.4973, 0.3328, 0.5755], ["C", 0.6659, 0.6662, 0.5767], ["C", 0.8335, 0.9976, 0.5763], ["C", 0.6661, 0.1646, 0.576], ["C", 0.8281, 0.4952, 0.5769], ["C", 0.9987, 0.83, 0.5771], ["C", 0.999, 0.3317, 0.5758], ["Si", 0.166, 0.6664, 0.5355], ["Si", 0.3331, 0.0, 0.5357], ["Si", 0.1655, 0.1652, 0.5358], ["Si", 0.3329, 0.5, 0.5354], ["Si", 0.5001, 0.8327, 0.5359], ["Si", 0.4997, 0.3334, 0.5355], ["Si", 0.6667, 0.6668, 0.5358], ["Si", 0.8336, 0.9992, 0.5358], ["Si", 0.6665, 0.1664, 0.5355], ["Si", 0.832, 0.4991, 0.5359], ["Si", 0.9998, 0.8327, 0.5361], ["Si", 0.9998, 0.333, 0.5353], ["C", 0.1667, 0.5, 0.5221], ["C", 0.3333, 0.8333, 0.5221], ["C", 0.1667, 1.0, 0.5221], ["C", 0.3333, 0.3333, 0.5221], ["C", 0.5, 0.6667, 0.5221], ["C", 0.5, 0.1667, 0.5221], ["C", 0.6667, 0.5, 0.5221], ["C", 0.8333, 0.8333, 0.5221], ["C", 0.6667, 1.0, 0.5221], ["C", 0.8333, 0.3333, 0.5221], ["C", 0.0, 0.6667, 0.5221], ["C", 0.0, 0.1667, 0.5221], ["Si", 0.1667, 0.5, 0.4813], ["Si", 0.3333, 0.8333, 0.4813], ["Si", 0.1667, 1.0, 0.4813], ["Si", 0.3333, 0.3333, 0.4813], ["Si", 0.5, 0.6667, 0.4813], ["Si", 0.5, 0.1667, 0.4813], ["Si", 0.6667, 0.5, 0.4813], ["Si", 0.8333, 0.8333, 0.4813], ["Si", 0.6667, 1.0, 0.4813], ["Si", 0.8333, 0.3333, 0.4813], ["Si", 0.0, 0.6667, 0.4813], ["Si", 0.0, 0.1667, 0.4813], ["C", 0.1667, 0.6667, 0.4677], ["C", 0.3333, 0.0, 0.4677], ["C", 0.1667, 0.1667, 0.4677], ["C", 0.3333, 0.5, 0.4677], ["C", 0.5, 0.8333, 0.4677], ["C", 0.5, 0.3333, 0.4677], ["C", 0.6667, 0.6667, 0.4677], ["C", 0.8333, 0.0, 0.4677], ["C", 0.6667, 0.1667, 0.4677], ["C", 0.8333, 0.5, 0.4677], ["C", 0.0, 0.8333, 0.4677], ["C", 0.0, 0.3333, 0.4677], ["Si", 0.1667, 0.6667, 0.4271], ["Si", 0.3333, 0.0, 0.4271], ["Si", 0.1667, 0.1667, 0.4271], ["Si", 0.3333, 0.5, 0.4271], ["Si", 0.5, 0.8333, 0.4271], ["Si", 0.5, 0.3333, 0.4271], ["Si", 0.6667, 0.6667, 0.4271], ["Si", 0.8333, 0.0, 0.4271], ["Si", 0.6667, 0.1667, 0.4271], ["Si", 0.8333, 0.5, 0.4271], ["Si", 0.0, 0.8333, 0.4271], ["Si", 0.0, 0.3333, 0.4271], ["C", 1.0, 0.5, 0.4137], ["C", 0.1667, 0.8333, 0.4137], ["C", 0.0, 0.0, 0.4137], ["C", 0.1667, 0.3333, 0.4137], ["C", 0.3333, 0.6667, 0.4137], ["C", 0.3333, 0.1667, 0.4137], ["C", 0.5, 0.5, 0.4137], ["C", 0.6667, 0.8333, 0.4137], ["C", 0.5, 1.0, 0.4137], ["C", 0.6667, 0.3333, 0.4137], ["C", 0.8333, 0.6667, 0.4137], ["C", 0.8333, 0.1667, 0.4137], ["Si", 1.0, 0.5, 0.373], ["Si", 0.1667, 0.8333, 0.373], ["Si", 0.0, 0.0, 0.373], ["Si", 0.1667, 0.3333, 0.373], ["Si", 0.3333, 0.6667, 0.373], ["Si", 0.3333, 0.1667, 0.373], ["Si", 0.5, 0.5, 0.373], ["Si", 0.6667, 0.8333, 0.373], ["Si", 0.5, 1.0, 0.373], ["Si", 0.6667, 0.3333, 0.373], ["Si", 0.8333, 0.6667, 0.373], ["Si", 0.8333, 0.1667, 0.373], ["C", 0.1667, 0.6667, 0.3594], ["C", 0.3333, 0.0, 0.3594], ["C", 0.1667, 0.1667, 0.3594], ["C", 0.3333, 0.5, 0.3594], ["C", 0.5, 0.8333, 0.3594], ["C", 0.5, 0.3333, 0.3594], ["C", 0.6667, 0.6667, 0.3594], ["C", 0.8333, 0.0, 0.3594], ["C", 0.6667, 0.1667, 0.3594], ["C", 0.8333, 0.5, 0.3594], ["C", 0.0, 0.8333, 0.3594], ["C", 0.0, 0.3333, 0.3594], ["H", 0.1667, 0.6667, 0.3364], ["H", 0.3333, 0.0, 0.3364], ["H", 0.1667, 0.1667, 0.3364], ["H", 0.3333, 0.5, 0.3364], ["H", 0.5, 0.8333, 0.3364], ["H", 0.5, 0.3333, 0.3364], ["H", 0.6667, 0.6667, 0.3364], ["H", 0.8333, 0.0, 0.3364], ["H", 0.6667, 0.1667, 0.3364], ["H", 0.8333, 0.5, 0.3364], ["H", 0.0, 0.8333, 0.3364], ["H", 0.0, 0.3333, 0.3364], ["Si", 0.0038, 0.504, 0.9975], ["Si", 0.165, 0.8337, 0.9991], ["Si", 0.0016, 0.002, 0.0003], ["Si", 0.1711, 0.3354, 0.9994], ["Si", 0.3339, 0.6662, 0.9997], ["Si", 0.3353, 0.1689, 0.0001], ["Si", 0.5066, 0.5046, 0.0013], ["Si", 0.668, 0.8377, 0.001], ["Si", 0.4991, 0.0007, 0.0007], ["Si", 0.6687, 0.3323, 0.9992], ["Si", 0.833, 0.6685, 0.9995], ["Si", 0.8316, 0.1682, 0.0012], ["C", 0.1686, 0.669, 0.0126], ["C", 0.3311, 0.9995, 0.0132], ["C", 0.1675, 0.1679, 0.0133], ["C", 0.337, 0.502, 0.0134], ["C", 0.4994, 0.833, 0.0133], ["C", 0.5033, 0.3361, 0.0132], ["C", 0.67, 0.671, 0.014], ["C", 0.8355, 0.0028, 0.0137], ["C", 0.6665, 0.1674, 0.0147], ["C", 0.8356, 0.5023, 0.0118], ["C", 0.0001, 0.8341, 0.0131], ["C", 0.0023, 0.3362, 0.012], ["Si", 0.167, 0.6672, 0.0537], ["Si", 0.3324, 0.9994, 0.0539], ["Si", 0.1665, 0.1668, 0.054], ["Si", 0.3339, 0.5002, 0.0541], ["Si", 0.4996, 0.8329, 0.0541], ["Si", 0.5007, 0.3336, 0.054], ["Si", 0.6674, 0.6673, 0.0545], ["Si", 0.8338, 0.0006, 0.0543], ["Si", 0.6665, 0.1669, 0.0545], ["Si", 0.8339, 0.5003, 0.0534], ["Si", 0.0002, 0.8333, 0.054], ["Si", 0.0004, 0.3342, 0.0535], ["C", 0.1667, 0.5, 0.0676], ["C", 0.3333, 0.8333, 0.0676], ["C", 0.1667, 1.0, 0.0676], ["C", 0.3333, 0.3333, 0.0676], ["C", 0.5, 0.6667, 0.0676], ["C", 0.5, 0.1667, 0.0676], ["C", 0.6667, 0.5, 0.0676], ["C", 0.8333, 0.8333, 0.0676], ["C", 0.6667, 1.0, 0.0676], ["C", 0.8333, 0.3333, 0.0676], ["C", 0.0, 0.6667, 0.0676], ["C", 0.0, 0.1667, 0.0676], ["Si", 0.1667, 0.5, 0.1084], ["Si", 0.3333, 0.8333, 0.1084], ["Si", 0.1667, 1.0, 0.1084], ["Si", 0.3333, 0.3333, 0.1084], ["Si", 0.5, 0.6667, 0.1084], ["Si", 0.5, 0.1667, 0.1084], ["Si", 0.6667, 0.5, 0.1084], ["Si", 0.8333, 0.8333, 0.1084], ["Si", 0.6667, 1.0, 0.1084], ["Si", 0.8333, 0.3333, 0.1084], ["Si", 0.0, 0.6667, 0.1084], ["Si", 0.0, 0.1667, 0.1084], ["C", 0.1667, 0.6667, 0.1219], ["C", 0.3333, 0.0, 0.1219], ["C", 0.1667, 0.1667, 0.1219], ["C", 0.3333, 0.5, 0.1219], ["C", 0.5, 0.8333, 0.1219], ["C", 0.5, 0.3333, 0.1219], ["C", 0.6667, 0.6667, 0.1219], ["C", 0.8333, 0.0, 0.1219], ["C", 0.6667, 0.1667, 0.1219], ["C", 0.8333, 0.5, 0.1219], ["C", 0.0, 0.8333, 0.1219], ["C", 0.0, 0.3333, 0.1219], ["Si", 0.1667, 0.6667, 0.1625], ["Si", 0.3333, 0.0, 0.1625], ["Si", 0.1667, 0.1667, 0.1625], ["Si", 0.3333, 0.5, 0.1625], ["Si", 0.5, 0.8333, 0.1625], ["Si", 0.5, 0.3333, 0.1625], ["Si", 0.6667, 0.6667, 0.1625], ["Si", 0.8333, 0.0, 0.1625], ["Si", 0.6667, 0.1667, 0.1625], ["Si", 0.8333, 0.5, 0.1625], ["Si", 0.0, 0.8333, 0.1625], ["Si", 0.0, 0.3333, 0.1625], ["C", 1.0, 0.5, 0.176], ["C", 0.1667, 0.8333, 0.176], ["C", 0.0, 0.0, 0.176], ["C", 0.1667, 0.3333, 0.176], ["C", 0.3333, 0.6667, 0.176], ["C", 0.3333, 0.1667, 0.176], ["C", 0.5, 0.5, 0.176], ["C", 0.6667, 0.8333, 0.176], ["C", 0.5, 1.0, 0.176], ["C", 0.6667, 0.3333, 0.176], ["C", 0.8333, 0.6667, 0.176], ["C", 0.8333, 0.1667, 0.176], ["Si", 1.0, 0.5, 0.2167], ["Si", 0.1667, 0.8333, 0.2167], ["Si", 0.0, 0.0, 0.2167], ["Si", 0.1667, 0.3333, 0.2167], ["Si", 0.3333, 0.6667, 0.2167], ["Si", 0.3333, 0.1667, 0.2167], ["Si", 0.5, 0.5, 0.2167], ["Si", 0.6667, 0.8333, 0.2167], ["Si", 0.5, 1.0, 0.2167], ["Si", 0.6667, 0.3333, 0.2167], ["Si", 0.8333, 0.6667, 0.2167], ["Si", 0.8333, 0.1667, 0.2167], ["C", 0.1667, 0.6667, 0.2303], ["C", 0.3333, 0.0, 0.2303], ["C", 0.1667, 0.1667, 0.2303], ["C", 0.3333, 0.5, 0.2303], ["C", 0.5, 0.8333, 0.2303], ["C", 0.5, 0.3333, 0.2303], ["C", 0.6667, 0.6667, 0.2303], ["C", 0.8333, 0.0, 0.2303], ["C", 0.6667, 0.1667, 0.2303], ["C", 0.8333, 0.5, 0.2303], ["C", 0.0, 0.8333, 0.2303], ["C", 0.0, 0.3333, 0.2303], ["H", 0.1667, 0.6667, 0.2533], ["H", 0.3333, 0.0, 0.2533], ["H", 0.1667, 0.1667, 0.2533], ["H", 0.3333, 0.5, 0.2533], ["H", 0.5, 0.8333, 0.2533], ["H", 0.5, 0.3333, 0.2533], ["H", 0.6667, 0.6667, 0.2533], ["H", 0.8333, 0.0, 0.2533], ["H", 0.6667, 0.1667, 0.2533], ["H", 0.8333, 0.5, 0.2533], ["H", 0.0, 0.8333, 0.2533], ["H", 0.0, 0.3333, 0.2533], ["O", 0.8235, 0.2455, 0.7297], ["O", 0.5086, 0.8536, 0.6714], ["O", 0.1955, 0.4981, 0.8029], ["Al", 0.1476, 0.4805, 0.8762], ["O", 0.9943, 0.4502, 0.8493], ["Sn", 0.1993, 0.5196, 0.7089], ["O", 0.5515, 0.8656, 0.8742], ["O", 0.6317, 0.3045, 0.6245], ["O", 0.1716, 0.8289, 0.6257], ["O", 0.4816, 0.3625, 0.7263], ["Al", 0.519, 0.1808, 0.651], ["O", 0.3308, 0.9855, 0.8688], ["O", 0.3387, 0.3174, 0.9143], ["O", 0.0807, 0.7679, 0.8587], ["O", 0.1937, 0.648, 0.6765], ["Al", 0.8272, 0.2178, 0.6919], ["O", 0.1424, 0.0704, 0.7021], ["O", 0.1704, 0.3327, 0.6243], ["O", 0.3244, 0.65, 0.9637], ["O", 0.7859, 0.5035, 0.8807], ["O", 0.6887, 0.3185, 0.7655], ["O", 0.4779, 0.6485, 0.7791], ["O", 0.4324, 0.6484, 0.7191], ["Al", 0.0095, 0.7654, 0.7839], ["O", 0.8091, 0.1551, 0.9658], ["O", 0.2605, 0.5358, 0.9102], ["O", 0.8382, 0.1627, 0.6241], ["Sn", 0.6517, 0.9697, 0.8356], ["Sn", 0.1274, 0.4716, 0.6482], ["Sn", 0.7782, 0.3443, 0.86], ["Sn", 0.4509, 0.5022, 0.7475], ["Sn", 0.6809, 0.0128, 0.6479], ["O", 0.3371, 0.1756, 0.625], ["Sn", 0.8798, 0.8122, 0.6527], ["O", 0.9195, 0.5714, 0.7749], ["Al", 0.6744, 0.699, 0.9435], ["O", 0.9515, 0.3251, 0.7795], ["O", 0.6753, 0.8404, 0.9652], ["Sn", 0.997, 0.4977, 0.8069], ["Sn", 0.9783, 0.9922, 0.8245], ["O", 0.5298, 0.6495, 0.9175], ["O", 0.8297, 0.8395, 0.9228], ["O", 0.0885, 0.0201, 0.8629], ["O", 0.5181, 0.1379, 0.722], ["O", 0.1312, 0.717, 0.8045], ["Sn", 0.26, 0.894, 0.8294], ["Sn", 0.6109, 0.8322, 0.7053], ["Al", 0.8926, 0.4333, 0.7472], ["Al", 0.0817, 0.0308, 0.7378], ["O", 0.1351, 0.1764, 0.8064], ["Sn", 0.3524, 0.4779, 0.9401], ["O", 0.5022, 0.0056, 0.9663], ["O", 0.8238, 0.6561, 0.6253], ["O", 0.4242, 0.8598, 0.8204], ["Al", 0.2896, 0.1572, 0.7895], ["O", 0.003, 0.3595, 0.6827], ["O", 0.7274, 0.7444, 0.6895], ["Al", 0.6172, 0.2278, 0.7976], ["O", 0.681, 0.9087, 0.7452], ["O", 0.6707, 0.3167, 0.9646], ["O", 0.7575, 0.3719, 0.8192], ["Al", 0.9687, 0.6349, 0.8846], ["O", 0.1501, 0.3267, 0.8652], ["O", 0.8265, 0.6847, 0.9634], ["Al", 0.4251, 0.6993, 0.8934], ["O", 0.669, 0.0918, 0.7976], ["O", 0.3113, 0.6594, 0.6256], ["O", 0.9911, 0.491, 0.624], ["Al", 0.6376, 0.1555, 0.9479], ["Sn", 0.7009, 0.7724, 0.7829], ["Sn", 0.805, 0.11, 0.7628], ["O", 0.683, 0.6429, 0.749], ["O", 0.9919, 0.9837, 0.6275], ["Sn", 0.3499, 0.3466, 0.6479], ["O", 0.7865, 0.0284, 0.6867], ["Sn", 0.3468, 0.1313, 0.7061], ["O", 0.3191, 0.6179, 0.8594], ["O", 0.8719, 0.7755, 0.8054], ["O", 0.1387, 0.8191, 0.9628], ["Sn", 0.5012, 0.0028, 0.8943], ["O", 0.8309, 0.9812, 0.7921], ["O", 0.3479, 0.8043, 0.9114], ["O", 0.0329, 0.7718, 0.9117], ["O", 0.0162, 0.5171, 0.9623], ["O", 0.1458, 0.9543, 0.8039], ["O", 0.6391, 0.1362, 0.8604], ["O", 0.2769, 0.4469, 0.6738], ["O", 0.4949, 0.5039, 0.6245], ["Sn", 0.8429, 0.6836, 0.7172], ["O", 0.5065, 0.1594, 0.9188], ["Sn", 0.146, 0.3195, 0.7769], ["O", 0.5001, 0.0003, 0.6253], ["Al", 0.9831, 0.8362, 0.9437], ["O", 0.7886, 0.475, 0.7201], ["O", 0.0738, 0.5432, 0.7356], ["Sn", 0.8314, 0.0205, 0.9375], ["O", 0.3387, 0.1743, 0.9659], ["O", 0.0534, 0.5469, 0.8996], ["O", 0.4573, 0.2843, 0.6736], ["O", 0.6864, 0.8455, 0.6269], ["O", 0.9817, 0.8351, 0.7478], ["Al", 0.1475, 0.9165, 0.8846], ["Sn", 0.3882, 0.6537, 0.818], ["O", 0.6093, 0.7643, 0.824], ["Sn", 0.3165, 0.8278, 0.6527], ["O", 0.3577, 0.3544, 0.7817], ["Al", 0.3572, 0.1746, 0.93], ["O", 0.9921, 0.9894, 0.9645], ["O", 0.9751, 0.7617, 0.6836], ["O", 0.006, 0.1362, 0.751], ["O", 0.8519, 0.0401, 0.8479], ["O", 0.2505, 0.0923, 0.7538], ["O", 0.6802, 0.0643, 0.9196], ["O", 0.367, 0.0167, 0.6708], ["O", 0.2344, 0.4026, 0.7384], ["O", 0.5286, 0.5307, 0.9652], ["Al", 0.6173, 0.3189, 0.732], ["O", 0.4312, 0.1441, 0.807], ["Sn", 0.1712, 0.6607, 0.9363], ["Sn", 0.1388, 0.1865, 0.892], ["O", 0.1926, 0.0439, 0.9133], ["O", 0.188, 0.3428, 0.9645], ["O", 0.6753, 0.1809, 0.6696], ["O", 0.9835, 0.1742, 0.9151]]}, "definitions": "The barrier for holes is the channel's valence edge less the insulator's, and that for electrons is the insulator's conduction edge less the channel's. By our own rule, the glass's valence edge passes over one filled level for every 20 anions, which in oxides usually puts it 0.2 to 0.7 eV under the highest, and with nitrogen can put it further. Its conduction edge passes over up to as many empty levels that are spread over fewer than ten atoms.", "run_times": ["r²SCAN and HSE06 on the channel's crystal (8 atoms): 8 s on 16 vCPUs (Intel Xeon).", "melt, quench and vibrations of the glass with PET-MAD, 6 runs (112 atoms): 1,920 to 2,768 s each on 4 vCPUs (AMD EPYC).", "r²SCAN relaxation of the glass in the DFT code, 6 runs (112 atoms): 139 to 294 s each on 16 vCPUs (AMD EPYC, Intel Xeon).", "levels of the glass in the DFT code, once with HSE06 and twice with dielectric-dependent PBE0, 6 runs (112 atoms): 239 to 422 s each on 16 vCPUs (AMD EPYC, Intel Xeon).", "melt and quench of the insulator on the channel with PET-MAD, 10 runs (292 atoms): 765 to 1,965 s each on 16 vCPUs (AMD EPYC, Intel Xeon).", "r²SCAN relaxation of the stack in the DFT code, 10 runs (388 atoms): 215 to 1,196 s each on 16 vCPUs (AMD EPYC, Intel Xeon)."]}